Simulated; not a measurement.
{"formula": "La4Co2Cu", "space_group": "Cmcm", "property": "orbital make-up of the electronic states", "method": {"name": "r²SCAN, with Löwdin's projections of the states", "program": "our DFT code", "known_error": "In our tests on 61 crystals, our DFT code and VASP agreed within 0.05 eV on a centre and 1 point on a share nine times in ten, but another choice of orbitals often changes a share by 10 to 60% of itself, and typically moves a centre by 0.1 eV, or by 0.3 for an early metal's d and 0.7 for a metal's p."}, "notes": ["Our DFT code projects the states on free atoms' orbitals, made orthogonal by Löwdin's method, and our own script averages over energy, so counts and shares are approximate.", "A shell's centre is the mean energy of the middle 80% of its filled states, over all its element's atoms, and its marks are the means around their 10% and 90% points. Its count includes its share of the bonds, so a formally empty shell has one too.", "Energies are from the Fermi level, and states are counted down to −12 eV, or −17 for La 5d. A shell may have gaps between its marks, so its centre is a mean and needn't be a level. Weight in a distant band can pull a mark far out, and the centre too.", "Densities of states are of both spins, and are converged to about 5%, except beside narrow peaks and in dips. Those at the Fermi level are averaged over about 0.1 eV, so beside a steep edge they take in its tail.", "The rest of the states lies in shells that aren't named, such as most elements' outer s, or in no orbital, as between the atoms. Most metals' empty p shells aren't projected on, so their neighbours' counts and shares take in part of that weight.", "The d shell of La is wide enough to take in part of the neighbours' states, so its weight in the filled states and at the Fermi level can be too high.", "The f shell of La is empty in the free atom, so its count is mixed in from other states, and its weight in the filled states and at the Fermi level depends much on the projection.", "The remaining notes are on the crystal's structure and ground state.", "r²SCAN puts the magnetic metals Cr, Fe and Co too low in energy beside many of their compounds, so one that has been made can seem unstable, most of all where that element is among its competing phases."], "structure": {"cell": {"a": 4.178, "b": 13.081, "c": 13.457}, "sites": [["La", "4a", 0, 0, 0], ["La", "4c", 0, 0.4447, 0.25], ["La", "8f", 0, 0.272, 0.6099], ["Co", "8f", 0, 0.3735, 0.0661], ["Cu", "4c", 0, 0.119, 0.25]], "relaxed_in": "r²SCAN", "starting_structure": "a calculated one from the Alexandria database"}, "values": {"filled_shells": {"La 5d": {"electrons_per_atom": 2.3, "centre_eV": -1.74, "lower_mark_eV": -3.1, "upper_mark_eV": -0.3}, "La 4f": {"electrons_per_atom": 0.2, "centre_eV": -1.33, "lower_mark_eV": -2.4, "upper_mark_eV": -0.3}, "Co 3d": {"electrons_per_atom": 8.0, "centre_eV": -1.54, "lower_mark_eV": -2.1, "upper_mark_eV": -1.0}, "Cu 3d": {"electrons_per_atom": 9.7, "centre_eV": -3.13, "lower_mark_eV": -3.3, "upper_mark_eV": -2.9}}, "states_at_the_fermi_level_per_eV_per_atom": 0.83, "mean_states_per_eV_per_atom_in_ranges_from_the_fermi_level": {"−1.5 to 0 eV": 1.31, "−0.3 to 0 eV": 0.65, "0 to 0.3 eV": 0.8, "0 to 1.5 eV": 1.28}, "shares_at_the_fermi_level_percent": {"La 5d": 62, "Co 3d": 11, "La 4f": 6, "Cu 3d": 1, "the rest": 20}, "states_at_the_fermi_level_per_eV_per_atom_of_its_element": {"La 5d": 0.9, "La 4f": 0.089, "Co 3d": 0.31, "Cu 3d": 0.052}}, "ground_state": {"method": "r²SCAN", "program": "our DFT code", "energy_above_hull_meV_per_atom": 138, "magnetic_order": "none"}, "notes_on_the_results": {"notes": ["Within 1.5 eV of the Fermi level the density of states, per eV and atom and averaged over about 0.1 eV, is highest (3.57) at −1.35 eV. It stays above half of that from −2.03 to −1.12 eV, which reaches beyond those 1.5 eV. Within 1.5 eV of the Fermi level it is lowest (0.52) at −0.60 eV."]}, "run_times": {"this_property": ["Our DFT code, r²SCAN single point with density of states (14 atoms, 243 k-points, 1,445-point k-mesh for the density of states): 50 s on 16 vCPUs (AMD EPYC)."]}}